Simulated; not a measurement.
{"formula": "Li6Sb2S7", "space_group": "C2/m", "property": "optical response and colour of a metal", "method": {"name": "r²SCAN", "program": "dft", "known_error": "In our tests on 21 metals, its reflectance near 633 nm missed the measured one by 4 percentage points in the median, but by 19 to 28 in copper, TiN and AuAl₂, and in an earlier test by 38 in VN."}, "notes": ["The spectrum is that of independent particles, without local fields or spin–orbit coupling. The free electrons' damping isn't calculated, but taken as 0.1 eV. The transitions between bands are smeared by 0.1 eV, and their lifetimes, which would smooth peaks and dips, are left out.", "A reflectance is a flat surface's at normal incidence, and the colour is that of its mirror reflection in daylight. They and ε are means over polarisations. The film is free-standing and has that mean ε, and the sunlight is AM1.5G. The sphere is far smaller than the wavelength, and a value for a range is a mean over photon energy."], "structure": {"cell": {"a": 12.664, "b": 7.545, "c": 6.478, "beta": 109.83}, "sites": [["Li", "4i", 0.3493, 0, 0.2494], ["Li", "8j", 0.1406, 0.2197, 0.2733], ["Sb", "4i", 0.1275, 0, 0.7474], ["S", "2a", 0, 0, 0], ["S", "4e", 0.25, 0.25, 0], ["S", "4h", 0, 0.2398, 0.5], ["S", "4i", 0.2608, 0, 0.5425]], "relaxed_in": "r²SCAN", "starting_structure": "a calculated one from the Alexandria database"}, "values": {"unscreened_plasma_energy_of_free_electrons_eV": null, "polarisation_of_plasmon_and_onset": "none, as they are those of the mean ε", "lowest_plasmon_eV": null, "interband_onset_eV": null, "reflectance_percent": {"450 nm": 26, "550 nm": 23, "633 nm": 22, "650 nm": 22}, "permittivity_at_633_nm": {"ε1": 6.2, "ε2": 2.7}, "interband_ε2": {"0.5 eV": 12, "0.75 eV": 12, "1 eV": 3.7, "1.25 eV": 2.4, "1.5 eV": 2.7, "2 eV": 2.6, "3 eV": 5.7, "5 eV": 6.1}, "colour_CIELAB": {"L*": 55, "a*": 1, "b*": -5, "C*": 5}, "sunlight_absorbed_by_an_opaque_piece_percent": 74, "daylight_through_a_10_nm_film_percent": 67, "width_of_hyperbolic_range_eV": 0.17, "absorption_of_a_small_sphere_in_water_um2_per_um3": {"400 to 700 nm": 7.8, "700 to 1350 nm": 7.8}, "mean_interband_ε2_from_800_to_2500_nm": 6.3}, "ground_state": {"method": "r²SCAN", "program": "dft", "energy_above_hull_meV_per_atom": 66, "magnetic_order": "none"}, "notes_on_the_results": {"notes": ["In this method it is a semimetal, whose few free carriers depend on how the Fermi level is smeared. Their plasma energy comes out about 1.5 eV (2.2 along a, 0.9 along b and 0.8 perpendicular to the ab plane), which is too rough to count as a value, and the plasmon gets none either.", "Up to 8 eV, the mean ε₂ of the transitions between bands has local peaks of 15 at 0.6 eV and 9.0 at 4.2 eV. It is already over 1 at 0.3 eV, the lowest energy that is looked at, so no onset is given.", "At 633 nm, depending on the polarisation, the reflectance runs from 19 to 26%, a contrast of 7 points.", "Between 0.5 and 5 eV, a small sphere of it in water absorbs with its most prominent peak at 1.03 eV, where its cross-section for each volume is 17 μm² per μm³ and ε is −2.3 + 3.2i for the polarisation that absorbs most. By 5 eV that cross-section has risen further, to 59. The sphere's plasmon needs ε₁ near −3.5 and a small ε₂.", "From 0.81 eV to 0.98 eV the crystal is hyperbolic: ε₁ is negative for one polarisation and positive for another, and in both larger in size than ε₂. The loss matters least at 0.92 eV, where ε is −5.9 + 5.3i at 4° from a and 8.9 + 2.4i nearly perpendicular to the ab plane. Its lower end is set by the negative ε₁, and just beyond it ε is −9.8 + 9.9i along a. Its upper end is set by the negative ε₁, and just beyond it ε is −3.7 + 3.8i at 4° from a."]}, "run_times": {"this_property": ["r²SCAN single point with independent-particle optics (15 atoms, 216 k-points, 130 bands, k·p interpolation between the k-points): 51 s on 16 vCPUs (Intel Xeon)."]}}